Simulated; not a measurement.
{"series": "Responses to fields and strains: Fluorite oxides with 4 Ce on cation sites, in a cell of 32 formula units, as a (111) film at +2% strain", "what_changes": "the host", "about": "These values are gathered from the members' own records, and the series may have further members that aren't given here. A pair of members is compared in the methods that have both. The methods disagree on it if two put it in opposite orders, each by more than any stated margin, and it's otherwise too close to tell if one is within that margin. Signs are counted likewise. A percentage is null where the mean size is within the margin. Agreement between methods doesn't show that they're right.", "quantities": [{"quantity": "the polar phase's static permittivity normal to the film", "methods_and_checks": ["DFT, for one domain at 0 K, from structures that the learned potential PET-MAD proposed. Each functional has its own relaxations. Against measurements, the static permittivity of stress-free cells in r²SCAN+rVV10 had errors of −31 to +145% (8 values) in HfO2 and its alloys and −11 to +27% (6 values) in ZrO2 and its alloys."], "members": [{"member": "Hf0.5Zr0.5O2", "r²SCAN+rVV10": 26.6, "r²SCAN": 27.7, "PBEsol": 28.1, "LDA": 26.4}, {"member": "HfO2", "r²SCAN+rVV10": 24.1, "r²SCAN": 25.1, "PBEsol": 25.6, "LDA": 24.2}, {"member": "ZrO2", "r²SCAN+rVV10": 29.6, "r²SCAN": 30.8, "PBEsol": 31.2, "LDA": 29.3}], "agreement": {"margin": 0.3, "all methods": {"on_each_member's_sign": {"agree": 3, "disagree": 0}, "on_each_pair's_order": {"agree": 3, "disagree": 0}}, "r²SCAN against r²SCAN+rVV10": {"on_each_member's_sign": {"agree": 3, "disagree": 0}, "on_each_pair's_order": {"agree": 3, "disagree": 0}, "mean_difference": 1.1, "mean_absolute_difference_as_percent_of_the_mean_size": 4.1, "mean_absolute_difference_in_changes_between_members_as_percent_of_their_mean_size": 3.6}, "PBEsol against r²SCAN+rVV10": {"on_each_member's_sign": {"agree": 3, "disagree": 0}, "on_each_pair's_order": {"agree": 3, "disagree": 0}, "mean_difference": 1.53, "mean_absolute_difference_as_percent_of_the_mean_size": 5.7, "mean_absolute_difference_in_changes_between_members_as_percent_of_their_mean_size": 1.8}, "LDA against r²SCAN+rVV10": {"on_each_member's_sign": {"agree": 3, "disagree": 0}, "on_each_pair's_order": {"agree": 3, "disagree": 0}, "mean_difference": -0.133, "mean_absolute_difference_as_percent_of_the_mean_size": 0.7, "mean_absolute_difference_in_changes_between_members_as_percent_of_their_mean_size": 7.3}}}, {"quantity": "the polar phase's e33, in C/m²", "methods_and_checks": ["DFT, for one domain at 0 K, from structures that the learned potential PET-MAD proposed. Each functional has its own relaxations. Signs are for an axis along the polarisation, as counted from the fluorite structure. This quantity wasn't checked against measurements in HfO2 or ZrO2."], "members": [{"member": "Hf0.5Zr0.5O2", "r²SCAN+rVV10": -1.53, "r²SCAN": -1.54, "PBEsol": -1.4, "LDA": -1.4}, {"member": "HfO2", "r²SCAN+rVV10": -1.54, "r²SCAN": -1.68, "PBEsol": -1.44, "LDA": -1.38}, {"member": "ZrO2", "r²SCAN+rVV10": -1.65, "r²SCAN": -1.6, "PBEsol": -1.48, "LDA": -1.49}], "agreement": {"margin": 0.015, "all methods": {"on_each_member's_sign": {"agree": 3, "disagree": 0}, "on_each_pair's_order": {"agree": 1, "disagree": 2}}, "r²SCAN against r²SCAN+rVV10": {"on_each_member's_sign": {"agree": 3, "disagree": 0}, "on_each_pair's_order": {"agree": 1, "disagree": 1, "too_close_to_tell": 1}, "mean_difference": -0.0333, "mean_absolute_difference_as_percent_of_the_mean_size": 4.2, "mean_absolute_difference_in_changes_between_members_as_percent_of_their_mean_size": 158.3}, "PBEsol against r²SCAN+rVV10": {"on_each_member's_sign": {"agree": 3, "disagree": 0}, "on_each_pair's_order": {"agree": 2, "disagree": 0, "too_close_to_tell": 1}, "mean_difference": 0.133, "mean_absolute_difference_as_percent_of_the_mean_size": 8.5, "mean_absolute_difference_in_changes_between_members_as_percent_of_their_mean_size": 58.3}, "LDA against r²SCAN+rVV10": {"on_each_member's_sign": {"agree": 3, "disagree": 0}, "on_each_pair's_order": {"agree": 2, "disagree": 0, "too_close_to_tell": 1}, "mean_difference": 0.15, "mean_absolute_difference_as_percent_of_the_mean_size": 9.5, "mean_absolute_difference_in_changes_between_members_as_percent_of_their_mean_size": 25.0}}}, {"quantity": "the polar phase's d33 with its plane clamped, in pm/V", "methods_and_checks": ["DFT, for one domain at 0 K, from structures that the learned potential PET-MAD proposed. Each functional has its own relaxations. Signs are for an axis along the polarisation, as counted from the fluorite structure. This quantity wasn't checked against measurements in HfO2 or ZrO2."], "members": [{"member": "Hf0.5Zr0.5O2", "r²SCAN+rVV10": -1.43, "r²SCAN": -1.86, "PBEsol": -0.99, "LDA": -0.42}, {"member": "HfO2", "r²SCAN+rVV10": -1.33, "r²SCAN": -1.85, "PBEsol": -1.02, "LDA": -0.52}, {"member": "ZrO2", "r²SCAN+rVV10": -0.86, "r²SCAN": -1.03, "PBEsol": -0.29, "LDA": 0.42}], "agreement": {"margin": 0.05, "all methods": {"on_each_member's_sign": {"agree": 2, "disagree": 1}, "on_each_pair's_order": {"agree": 2, "disagree": 1}}, "r²SCAN against r²SCAN+rVV10": {"on_each_member's_sign": {"agree": 3, "disagree": 0}, "on_each_pair's_order": {"agree": 2, "disagree": 0, "too_close_to_tell": 1}, "mean_difference": -0.373, "mean_absolute_difference_as_percent_of_the_mean_size": 30.9, "mean_absolute_difference_in_changes_between_members_as_percent_of_their_mean_size": 61.4}, "PBEsol against r²SCAN+rVV10": {"on_each_member's_sign": {"agree": 3, "disagree": 0}, "on_each_pair's_order": {"agree": 2, "disagree": 0, "too_close_to_tell": 1}, "mean_difference": 0.44, "mean_absolute_difference_as_percent_of_the_mean_size": 36.5, "mean_absolute_difference_in_changes_between_members_as_percent_of_their_mean_size": 45.6}, "LDA against r²SCAN+rVV10": {"on_each_member's_sign": {"agree": 2, "disagree": 1}, "on_each_pair's_order": {"agree": 2, "disagree": 1}, "mean_difference": 1.03, "mean_absolute_difference_as_percent_of_the_mean_size": 85.6, "mean_absolute_difference_in_changes_between_members_as_percent_of_their_mean_size": 82.5}}}, {"quantity": "the tetragonal phase's static permittivity normal to the film, with its fourfold axis at about 55° to the film's normal", "methods_and_checks": ["DFT, for one domain at 0 K, from structures that the learned potential PET-MAD proposed. Each functional has its own relaxations. Against measurements, the static permittivity of stress-free cells in r²SCAN+rVV10 had errors of −31 to +145% (8 values) in HfO2 and its alloys and −11 to +27% (6 values) in ZrO2 and its alloys."], "members": [{"member": "Hf0.5Zr0.5O2", "note": "In every method the tetragonal cell has distorted with the cell's own period, and only 25 to 39% of the Hf and Zr that could have eight bonds keep them. That can halve its permittivity.", "r²SCAN+rVV10": 29.8, "r²SCAN": 31.4, "PBEsol": 31.8, "LDA": 28.8}, {"member": "HfO2", "note": "In every method the tetragonal cell has distorted with the cell's own period, and only 21 to 29% of the Hf and Zr that could have eight bonds keep them. That can halve its permittivity.", "r²SCAN+rVV10": 25.2, "r²SCAN": 25.9, "PBEsol": 27.1, "LDA": 27.0}, {"member": "ZrO2", "note": "In r²SCAN+rVV10, r²SCAN and PBEsol the tetragonal cell has distorted with the cell's own period, and only 36 to 61% of the Hf and Zr that could have eight bonds keep them. That can halve its permittivity. The other methods are in a less distorted form.", "r²SCAN+rVV10": 32.2, "r²SCAN": 32.9, "PBEsol": 31.6, "LDA": 30.5}], "agreement": {"margin": 0.3, "all methods": {"on_each_member's_sign": {"agree": 3, "disagree": 0}, "on_each_pair's_order": {"agree": 2, "disagree": 0, "too_close_to_tell": 1}}, "r²SCAN against r²SCAN+rVV10": {"on_each_member's_sign": {"agree": 3, "disagree": 0}, "on_each_pair's_order": {"agree": 3, "disagree": 0}, "mean_difference": 1.0, "mean_absolute_difference_as_percent_of_the_mean_size": 3.4, "mean_absolute_difference_in_changes_between_members_as_percent_of_their_mean_size": 12.9}, "PBEsol against r²SCAN+rVV10": {"on_each_member's_sign": {"agree": 3, "disagree": 0}, "on_each_pair's_order": {"agree": 2, "disagree": 0, "too_close_to_tell": 1}, "mean_difference": 1.1, "mean_absolute_difference_as_percent_of_the_mean_size": 5.2, "mean_absolute_difference_in_changes_between_members_as_percent_of_their_mean_size": 37.1}, "LDA against r²SCAN+rVV10": {"on_each_member's_sign": {"agree": 3, "disagree": 0}, "on_each_pair's_order": {"agree": 3, "disagree": 0}, "mean_difference": -0.3, "mean_absolute_difference_as_percent_of_the_mean_size": 5.2, "mean_absolute_difference_in_changes_between_members_as_percent_of_their_mean_size": 50.0}}}, {"quantity": "the monoclinic phase's static permittivity normal to the film, with its long axis (when stress-free) at about 55° to the film's normal, its twofold axis at about 55° to the film's normal and the normal within its obtuse angle", "methods_and_checks": ["DFT, for one domain at 0 K, from structures that the learned potential PET-MAD proposed. Each functional has its own relaxations. Against measurements, the static permittivity of stress-free cells in r²SCAN+rVV10 had errors of −31 to +145% (8 values) in HfO2 and its alloys and −11 to +27% (6 values) in ZrO2 and its alloys."], "members": [{"member": "Hf0.5Zr0.5O2", "r²SCAN+rVV10": 22.9, "r²SCAN": 23.3, "PBEsol": 23.7, "LDA": 22.5}, {"member": "HfO2", "r²SCAN+rVV10": 21.7, "r²SCAN": 22.0, "PBEsol": 22.5, "LDA": 21.5}, {"member": "ZrO2", "r²SCAN+rVV10": 24.4, "r²SCAN": 24.8, "PBEsol": 25.1, "LDA": 23.6}], "agreement": {"margin": 0.2, "all methods": {"on_each_member's_sign": {"agree": 3, "disagree": 0}, "on_each_pair's_order": {"agree": 3, "disagree": 0}}, "r²SCAN against r²SCAN+rVV10": {"on_each_member's_sign": {"agree": 3, "disagree": 0}, "on_each_pair's_order": {"agree": 3, "disagree": 0}, "mean_difference": 0.367, "mean_absolute_difference_as_percent_of_the_mean_size": 1.6, "mean_absolute_difference_in_changes_between_members_as_percent_of_their_mean_size": 3.7}, "PBEsol against r²SCAN+rVV10": {"on_each_member's_sign": {"agree": 3, "disagree": 0}, "on_each_pair's_order": {"agree": 3, "disagree": 0}, "mean_difference": 0.767, "mean_absolute_difference_as_percent_of_the_mean_size": 3.3, "mean_absolute_difference_in_changes_between_members_as_percent_of_their_mean_size": 3.7}, "LDA against r²SCAN+rVV10": {"on_each_member's_sign": {"agree": 3, "disagree": 0}, "on_each_pair's_order": {"agree": 3, "disagree": 0}, "mean_difference": -0.467, "mean_absolute_difference_as_percent_of_the_mean_size": 2.0, "mean_absolute_difference_in_changes_between_members_as_percent_of_their_mean_size": 22.2}}}]}